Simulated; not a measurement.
{"formula": "KCa2NpBr8", "space_group": "P2/m", "property": "band gap", "method": {"name": "HSE06, without phonons or spin–orbit coupling", "program": "dft", "known_error": "We have no test on such magnets, and in our tests on four magnetic dioxides of actinides HSE06 missed the measured gap by 0.3 eV on average."}, "notes": ["Whether the gap is direct is judged in the zone of the magnetic cell, which is twice as large as the crystal's primitive cell and folds its bands.", "HSE06 with spin–orbit coupling isn't set up here for magnets.", "Spin–orbit coupling, which is left out, splits a partly filled f shell, and may change this gap markedly.", "The remaining notes are on the crystal's structure and ground state.", "A partly filled 5f shell has several states in r²SCAN, and a calculation can end in one that is up to 0.1 eV per atom above the lowest, with another gap and another ranking of the magnetic orders.", "The ground state's moments on neptunium are the spins alone, without the orbital moments that spin–orbit coupling brings. The real moments on neptunium, and their order, may be quite different, or they may vanish.", "r²SCAN puts the filled 5f levels of neptunium too high and the empty ones too low, so the real gap may be much wider than r²SCAN's, as it was by 1.5 to 2 eV in our tests of three dioxides.", "r²SCAN+rVV10 can choose the wrong magnetic order, or give one to a crystal that really has none."], "caution": "The crystal's structure or ground state is in some doubt; see the notes after the results.", "structure": {"cell": {"a": 6.709, "b": 8.861, "c": 6.966, "beta": 90.25}, "sites": [["K", "1a", 0, 0, 0], ["Ca", "2l", 0.5, 0.2438, 0.5], ["Np", "1b", 0, 0.5, 0], ["Br", "2m", 0.2625, 0, 0.6321], ["Br", "2n", 0.2571, 0.5, 0.656], ["Br", "4o", 0.2598, 0.2733, 0.1567]], "relaxed_in": "r²SCAN+rVV10", "starting_structure": "a calculated one from the Alexandria database"}, "values": {"band_gap_eV": 3.82, "gap_type": "indirect, but nearly direct", "least_direct_gap_eV": 3.84, "band_gap_with_spin_orbit_eV": null}, "ground_state": {"method": "r²SCAN+rVV10", "program": "dft", "energy_above_hull_meV_per_atom": 65, "band_gap_eV": 1.92, "magnetic_order": "antiferromagnetic", "kind_of_order_is_decided_in_this_method": false}, "notes_on_the_results": {"notes": ["The remaining notes are on the crystal's structure and ground state.", "The magnetic order is undecided, since the states that were compared may fill their orbitals differently."]}, "run_times": {"this_property": ["HSE06 single point with band energies, 2 runs (24 atoms, 12 k-points, bands at 7 k-points, spin-polarised): 15 to 18 min each on 32 vCPUs (Intel Xeon).", "PBEsol+U single point, 2 runs (24 atoms, 4 k-points, spin-polarised): 21 s to 8.9 min each on 4 vCPUs (Intel Xeon).", "PBEsol+U search for the lowest filling of the orbitals (24 atoms, 4 k-points, spin-polarised, light settings): 6.4 min on 4 vCPUs (Intel Xeon).", "Together these used 18 vCPU-hours."]}}